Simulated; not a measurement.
{"formula": "Cs2Cd3Te4", "space_group": "Ibam", "property": "relaxed structure and ground state", "method": {"name": "PBEsol", "program": "VASP 6.6.1", "in_general": "The crystal is relaxed with density functional theory in VASP, a plane-wave PAW code, using PBEsol, a GGA functional, with spin. DFT starts from a learned potential's guess (PET-MAD or PET-OMat) where that lies near the starting structure, and from the starting structure too where the guess goes far. A few collinear magnetic orders are tried wherever a moment survives, and the relaxation keeps the starting symmetry unless such an order lowers it. All this is at 0 K, for perfectly ordered crystals, without zero-point energy, spin–orbit coupling, a Hubbard U or long-range dispersion forces. VASP gives the energies, forces and stresses, and our own optimiser moves the atoms and the cell, with the stress corrected for the finite cutoff.", "caveats": ["Spin–orbit coupling, which is left out, may narrow this gap. In our tests on 257 tellurides, pooled over methods from PBE and r²SCAN to hybrids and G₀W₀, it took 0.2 eV off the gap in the median, and up to 0.6."]}, "values": {"volume_Å3_per_atom": 37.31, "density_g_per_cm3": 5.51, "formation_energy_eV_per_atom": -0.688, "band_gap_eV": 1.56, "least_direct_gap_eV": 1.56, "magnetic_order": "none"}, "structure": {"cell": {"a": 6.691, "b": 13.129, "c": 15.29}, "sites": [["Cs", "8j", 0.2316, 0.377, 0], ["Cd", "4a", 0, 0, 0.25], ["Cd", "8g", 0, 0.2709, 0.25], ["Te", "16k", 0.2257, 0.8695, 0.36]], "relaxed_in": "PBEsol", "starting_structure": "a measured one from the Crystallography Open Database", "before_relaxation": {"space_group": "Ibam", "cell": {"a": 6.667, "b": 13.01, "c": 15.39}, "sites": [["Cs", "8j", 0.2312, 0.378, 0], ["Cd", "4a", 0, 0, 0.25], ["Cd", "8g", 0, 0.2719, 0.25], ["Te", "16k", 0.2264, 0.8697, 0.3593]]}}, "measured": ["Measured at an unlisted temperature: a = 6.667 Å, b = 13.010 Å and c = 15.390 Å (Narducci and Ibers, Journal of Alloys and Compounds 306, 170, 2000; COD 1521662). The relaxed volume is 0.6% larger. In the measured cell, the relaxed fractional coordinates put every atom within 0.02 Å of its measured place."], "notes_on_the_results": {"notes": ["Relaxed Cs₂Cd₃Te₄: space group Ibam, 18 atoms in the primitive cell, 37.31 Å³ per atom, 5.51 g/cm³", "Neighbours: Cs has 8 Te at 3.88 to 4.01 Å [CsTe₈ cube]. Cd1 has 4 Te at 2.84 Å [CdTe₄ tetrahedron, angles 106 to 116°]. Cd2 has 4 Te (2 at 2.81 and 2 at 2.92 Å) and 2 Cd at 3.39 Å [CdTe₄ tetrahedron, angles 102 to 125°]. Te has 3 Cd (1 at 2.81, 1 at 2.84 and 1 at 2.92 Å) and 4 Cs at 3.88 to 4.01 Å.", "Formation energy: −0.688 eV per atom, from bcc Cs (space group Im-3m), hcp Cd (space group P6_3/mmc) and trigonal Te (space group P3_121).", "Magnetism: no moments survive from a start with parallel spins.", "Band gap (PBEsol): 1.56 eV, direct, at Γ. Spin–orbit coupling, which is left out, may narrow this gap. In our tests on 257 tellurides, pooled over methods from PBE and r²SCAN to hybrids and G₀W₀, it took 0.2 eV off the gap in the median, and up to 0.6."]}, "run_times": {"this_calculation": ["VASP, PBEsol single point (18 atoms, 16 k-points, spin-polarised, light settings): 2.0 min on 32 vCPUs (Intel Xeon).", "The learned potential PET-OMat, finite-difference Hessian to precondition DFT's relaxation, 2 runs (18 atoms): 8 s each on 4 vCPUs (Intel Xeon).", "VASP, PBEsol relaxation, 2 runs (18 atoms): 2.5 min (16 k-points, 4 steps) and 3.9 min (45 k-points, 3 steps) on 32 vCPUs.", "VASP, PBEsol single point with band energies (18 atoms, 24 k-points, bands at 33 k-points): 2.9 min on 32 vCPUs (Intel Xeon).", "Together these used 6.1 vCPU-hours."]}}